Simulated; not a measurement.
{"step": "SiH2I2* → SiH2I* + I*", "covered_by": "CH2CHCH2*, 4 in the cell, or 3.4 a nm²", "face": "CoSi(100)", "about": "Part of a network of reactions for the thermal atomic layer deposition of CoSi on itself. The slab was cut from the crystal at rev-vdW-DF2's lattice (a = 4.419 Å), and is 7.5 Å thick, with its lowest 50% of atoms held and Co and Si outermost. In rev-vdW-DF2 it had the lowest surface energy, by only 1 to 3%, of 29 endings of 6 low-index faces that aren't polar, each in its smallest cell, at chemical potentials midway between those of the film's equilibria with its two neighbouring solids. In rev-vdW-DF2's tests of this slab with Cl, CO and an adatom, a finer k-mesh than the energies' moved an energy of adsorption by up to 0.008 eV (0.5%), a wider cell (where the site was the same) by 0.005 eV (0.3%), and more held layers by 0.01 eV (0.7%), where the percentages are of those energies' mean size. The clean slab has no moment in rev-vdW-DF2, but r²SCAN+rVV10 has a magnetic state that is 20 meV an atom lower, which isn't used.", "method": "Plane-wave PAW DFT in our DFT code. rev-vdW-DF2 made the structures and vibrations, from starts that learned potentials proposed, and r²SCAN+rVV10, optB88-vdW and RPBE are single points on those structures. optB88-vdW is close kin to rev-vdW-DF2, so their agreement shows little. RPBE has no dispersion, so it binds large fragments too weakly, to the slab and to each other. A star marks what is adsorbed. Energies are electronic, with no zero-point energy unless they say so. PET-MAD ran with D3 dispersion. The slab is Co48Si48, with its lowest 48 atoms held, in a cell of 1.17 nm² by 25 Å, with a dipole correction. Its k-mesh is 2×2 shifted for structures and 3×3 for energies, which are extrapolated from a Gaussian smearing of 0.2 eV. Each energy had a search for lower electronic states. rev-vdW-DF2's also tested for a magnet, and the other methods have spin only where it found one. In a bond or a structure the slab's atoms are marked (s) and the layer's (l), and z is from the slab's highest atom under the layer alone. Atoms count as bonded within 1.22 times the sum of their covalent radii plus 0.1 Å, and hollows of different stacking aren't told apart. Wavenumbers are with the slab held still, so by the reduced mass the stretch of a bond to one of its atoms is too low, by up to about half where that atom is much the lighter. The layer is held still too, so the stretch of a heavy atom's bond to one of its light atoms can be several times too low. The layer's copies are spectators, and whatever the equation names is added to them. Every structure has that same count, which stay whole on the slab but are arranged anew, and its energy is taken against the layer alone, as its own search arranged it, which needn't be the lowest way. What is added can squeeze the spectators into the rest of a small cell, which can cost more than on a wide face at this coverage. Only a metal atom that is added, bare or in a complex, may bond to spectators, and not if one of its ligands is their like. Any other bond to one counts as another species, and so as another step. Whether such a layer would form, or last at a process's temperature, isn't tested here. Each reactant and product is at its lowest found, in a cell of its own with the whole layer. But SiH2I2* was sought by landing the free molecule, so a lower form may lie behind a barrier. A path may pass through such a form, and the values still count from the given one.", "the_layer_alone_in_rev-vdW-DF2": {"copies_by_their_bonds": {"C to 1 Co (×2); C to 1 Si": 4}}, "search": "The learned potential PET-MAD began 18 scans and 40 guesses with the bonds half made, tried tops in 80 further arrangements of the spectators, and refined the lowest. DFT tried 1 of its lowest paths, and a lower one may exist. Moves between sites, of the spectators too, are taken to be faster than the step.", "known_errors": ["Against 15 barriers of small molecules on Ru, Rh, Ir and NiAl, derived from measurements (three are those of functionals that match molecular beams, one of them RPBE), the mean absolute error was 0.41 eV (46% of the mean size) in rev-vdW-DF2, 0.50 (55%) in r²SCAN+rVV10, 0.35 (39%) in optB88-vdW and 0.16 (18%) in RPBE. On average rev-vdW-DF2 put the 7 from the gas 0.56 eV (77%) too low, the 5 splittings on the surface 0.29 eV (31%) too low and the 3 recombinations 0.28 eV (22%) too high. In rev-vdW-DF2, 29 differences between them of over 0.2 eV (0.87 on average) were 58% off, and 86% had the right sign. So rev-vdW-DF2 missed our pass mark (0.2 eV and 25%, with differences under 50% off and 85% right in sign). RPBE met it. Trends between faces are barely tested. No measured case had a halogen, a precursor or a large ligand, or was on Mo or a silicide.", "That check is of clean faces. Among spectators only two values were checked, water's binding among O on Ru and CO's barrier to burning among O on Rh (with 0.44 of a layer, against the measured 0.5), and the mean absolute error was 0.18 eV (20% of the mean size) in rev-vdW-DF2, 0.33 (37%) in r²SCAN+rVV10, 0.18 (21%) in optB88-vdW and 0.27 (30%) in RPBE. These are too few for a pass.", "A lower arrangement may exist. A fragment that is no step's reactant has seldom had such a start.", "Of 161 random states and tops on covered faces, a search twice as long from another seed found one lower by over 0.1 eV for 29 (18%), by 1.12 eV at most, and only a higher one for 25. It found one for 1 of the 2 that had none.", "In 14 random cases with no spin in the narrower cells, VASP's r²SCAN+rVV10 gave the saddles' heights over their two ends within 0.008 eV of this program's on average (1.0% of their mean size), and 0.04 eV at worst."], "outcome": "The top is a saddle that was converged on DFT's forces, with a negative curvature along its mode. DFT relaxations from its two sides gave the structures before and after it. Those could stop at 0.05 eV/Å, so either may be a shelf and no true minimum.", "top_above_the_reactants_eV": {"covered": {"r²SCAN+rVV10": 0.71}, "clean": {"rev-vdW-DF2": 0.1, "r²SCAN+rVV10": 0.14, "optB88-vdW": 0.09, "RPBE": 0.12}}, "top_above_the_free_molecule_eV": {"covered": {"rev-vdW-DF2": -0.83, "r²SCAN+rVV10": -1.11, "optB88-vdW": -0.76, "RPBE": 1.33, "range": "2.44 eV, 242% of their mean size (0.35 eV without RPBE)", "signs": "differ, but only by RPBE's"}, "clean": {"rev-vdW-DF2": -2.4, "r²SCAN+rVV10": -2.6, "optB88-vdW": -2.3, "RPBE": -1.1}}, "top_above_the_products_eV": {"covered": {"rev-vdW-DF2": 1.58, "r²SCAN+rVV10": 1.74, "optB88-vdW": 1.53, "RPBE": 1.43, "range": "0.31 eV, 20% of their mean size (0.21 eV without RPBE)"}, "clean": {"rev-vdW-DF2": 0.57, "r²SCAN+rVV10": 0.72, "optB88-vdW": 0.49, "RPBE": 0.61}}, "reaction_energy_eV": {"covered": {"rev-vdW-DF2": -0.92, "r²SCAN+rVV10": -1.04, "optB88-vdW": -0.86, "signs": "agree"}, "clean": {"rev-vdW-DF2": -0.47, "r²SCAN+rVV10": -0.58, "optB88-vdW": -0.39, "RPBE": -0.49}}, "rise_of_the_top_from_the_clean_face_eV": {"rev-vdW-DF2": 1.57, "r²SCAN+rVV10": 1.48, "optB88-vdW": 1.54, "RPBE": 2.42, "range": "0.94 eV, 54% of their mean size (0.09 eV without RPBE)", "signs": "agree"}, "entrance": "PET-MAD pressed the molecule through the layer onto the slab and lifted it off in several ways, and DFT relaxed only the highest point of the lowest one or two, with the height of its centre held and springs that keep its bonds from stretching far, which can raise it. A point whose layer then moved by over 0.8 Å is passed over, so the easiest way in may be lower. It lay 5.8 Å from the slab, and at -0.19 eV against the free molecule in rev-vdW-DF2. So no clear barrier over the gas was seen, but the potential may hide one further in.", "rates": {"about": "By transition-state theory, at kT/h over the highest in free energy of the top and the two sides, with no tunnelling, diffusion or count of equivalent paths. Where two fragments meet, a constant is per site, and is to be multiplied by both coverages. The adsorbate's atoms vibrate harmonically on a rigid slab, with imaginary modes and those under 50 cm⁻¹ raised to that, which understates the entropy of what is loosely bound. They leave out the layer's own vibrations and the entropy of its arrangements.", "°C": [200, 300, 400], "forward": {"rev-vdW-DF2_zero_point_change_to_the_top_eV": 0.0, "rev-vdW-DF2_prefactor_over_the_top_at_300_°C_per_s": "2.7e+12", "log10_rate_constant_per_s": {"rev-vdW-DF2": [5.3, 6.5, 7.4], "r²SCAN+rVV10": [4.8, 6.2, 7.1], "optB88-vdW": [5.2, 6.5, 7.4], "RPBE": [5.2, 6.5, 7.4], "range": [0.5, 0.3, 0.3], "range_without_RPBE": [0.5, 0.3, 0.3]}}, "backward": {"rev-vdW-DF2_zero_point_change_to_the_top_eV": 0.0, "rev-vdW-DF2_prefactor_over_the_top_at_300_°C_per_s": "2.2e+12", "log10_rate_constant_per_s": {"rev-vdW-DF2": [-4.5, -1.6, 0.5], "r²SCAN+rVV10": [-6.3, -3.0, -0.7], "optB88-vdW": [-4.0, -1.2, 0.9], "RPBE": [-2.9, -0.2, 1.7], "range": [3.4, 2.8, 2.4], "range_without_RPBE": [2.3, 1.8, 1.6]}}, "from_the_gas": {"about": "Of an ideal gas that is trapped at every collision, and then either leaves or takes this step, on 15 sites a nm². It assumes a free way to where the path begins, which may be a ready hole in the layer, so the real chance may be orders of magnitude lower.", "collisions_per_site_and_s_at_10_Pa": [4800.0, 4400.0, 4000.0], "log10_chance_per_collision_if_the_way_in_is_free": {"rev-vdW-DF2": [0.0, 0.0, -0.1], "r²SCAN+rVV10": [0.0, 0.0, 0.0], "optB88-vdW": [0.0, 0.0, -0.2], "RPBE": [-19.9, -17.3, -15.4], "range": [19.9, 17.3, 15.4], "range_without_RPBE": [0.0, 0.0, 0.2]}}}, "in_rev-vdW-DF2": {"apart": {"SiH2I2*": "Si to 1 Co; H to 1 Co; I to 1 Co", "I*": "I to 1 Co", "SiH2I*": "Si to 2 Co and 2 Si; H to 1 Co; I to 1 Co"}, "along_the_path": {"before": {"eV_against_the_top_on_the_structures_mesh": -0.19, "parting_Si2–I5_Å": 2.72, "bonded": "Si to 1 Co; H to 1 Co; I to 1 Co"}, "top": {"eV_against_the_top_on_the_structures_mesh": 0.0, "parting_Si2–I5_Å": 3.27, "bonded": "Si to 1 Co and 1 Si; H to 1 Co; I to 1 Co"}, "after": {"eV_against_the_top_on_the_structures_mesh": -0.32, "parting_Si2–I5_Å": 3.97, "bonded": "Si to 1 Co and 1 Si; H to 1 Co; I to 1 Co and 1 Si"}}, "at_the_top": {"bonds_to_the_slab_Å": {"Si2–Co(s)": [2.2], "Si2–Si(s)": [2.71], "H3–Co(s)": [1.57], "I5–Co(s)": [2.56]}, "own_bonds_Å": {"I1–Si2": 2.52, "Si2–H3": 1.76, "Si2–H4": 1.47}, "bader_charge_e": -0.3, "bader_charges_e": {"I1": -0.46, "Si2": 1.48, "H3": -0.38, "H4": -0.63, "I5": -0.31}, "work_function_eV": {"the_layer_alone": 4.07, "with_it": 4.62}, "wavenumbers_cm-1": "46i 30 55 76 84 110 152 209 366 524 613 814 888 1658 2235", "to_the_nearest_spectators_Å": ["I5–H(l) 2.63", "I5–H(l) 2.74", "I1–H(l) 2.82"], "structure_Å": "I1 0.00 0.00 3.95; Si2 -1.36 0.30 1.86; H3 -0.75 1.86 1.33; H4 -2.60 0.62 2.59; I5 -3.53 -2.12 2.25; Si(s) -0.11 -0.87 -0.24; Co(s) -1.03 1.25 -0.09; Co(s) -4.14 -1.91 -0.23; H(l) -1.25 -3.40 2.00; H(l) -5.68 -0.42 2.30; H(l) 2.09 -0.41 2.09"}}, "notes": ["In RPBE the reactant lies above the free molecule at this structure, so barriers and rates from that state mean little there."], "doubts": ["Some of these results are doubtful; see the notes after them."], "notes_on_the_results": {"doubts": ["On PET-MAD 7 of 56 starts of SiH2I2* broke up, so it may split where it reaches the slab, as most of those starts put it in a ready hole in the layer. Its state is only the lowest that stayed whole.", "In rev-vdW-DF2 1 of 4 starts of SiH2I2* on the clean face didn't stay as they were. The lowest of those became SiHI2* + H*, 0.06 eV below the given state, which may be short-lived.", "On PET-MAD 35 of 112 starts of SiH2I2* on the clean face broke up, so it may split as it lands. Its state is only the lowest that stayed whole."]}, "run_times": ["a search for a fragment's layers with the learned potential PET-MAD (176 atoms): 5,891 s on 16 vCPUs (AMD EPYC).", "anneals by molecular dynamics, and relaxations with a learned potential, and not DFT (128 atoms): 136 s on one shared H100.", "relaxations with a learned potential, and not DFT (128 atoms): 2 s on one shared H100.", "rev-vdW-DF2 relaxation of a slab in our DFT code, 5 runs (128 atoms): 123 to 301 s each on 16 vCPUs (AMD EPYC).", "rev-vdW-DF2 single point on a slab in our DFT code, with a search for lower electronic states, 4 runs (128 to 133 atoms): 40 to 1,102 s each on 16 vCPUs (AMD EPYC, Intel Xeon).", "a search for a fragment's poses with the learned potential PET-MAD (101 atoms): 1,307 s on 16 vCPUs (AMD EPYC).", "a search for a step's saddles with the learned potential PET-MAD, 2 runs (101 to 133 atoms): 825 to 4,698 s each on 16 vCPUs (AMD EPYC, Intel Xeon).", "a search for a fragment's poses among spectators with the learned potential PET-MAD (133 atoms): 1,209 s on 16 vCPUs (Intel Xeon).", "rev-vdW-DF2 search for a saddle and its ends in our DFT code, with the learned potential PET-MAD choosing the steps (133 atoms): 451 s on 16 vCPUs (AMD EPYC).", "r²SCAN+rVV10 single point on a slab in our DFT code, with a search for lower electronic states, 2 runs (128 to 133 atoms): 271 to 313 s each on 16 vCPUs (Intel Xeon).", "optB88-vdW single point on a slab in our DFT code, with a search for lower electronic states, 2 runs (128 to 133 atoms): 58 to 144 s each on 16 vCPUs (AMD EPYC, Intel Xeon).", "RPBE single point on a slab in our DFT code, with a search for lower electronic states, 2 runs (128 to 133 atoms): 55 to 109 s each on 16 vCPUs (AMD EPYC, Intel Xeon).", "rev-vdW-DF2 force constants of an adsorbate by finite differences in our DFT code (133 atoms): 1,353 s on 16 vCPUs (Intel Xeon)."]}